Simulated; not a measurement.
{"formula": "LaRu4P12", "space_group": "Im-3", "property": "electron–phonon coupling and superconductivity", "method": {"name": "An attempt at harmonic phonons and their coupling to the electrons by linear response in r²SCAN, without spin–orbit coupling, and then at the isotropic Eliashberg equations, with an assumed μ* of 0.13, the conventional value (arXiv:cond-mat/9604124), which we take at the phonons' root mean square energy", "program": "dft"}, "notes": ["The DFT code relaxed the crystal again in r²SCAN, where its volume is the same. Linear response gave its harmonic phonons and their coupling to the electrons, on a mesh that stands for a supercell 14 Å wide. The electrons' smearing of 0.4 eV, with which the phonons were calculated, can hide a weak charge-density wave. For the sums over the Fermi surface, the phonons and their coupling were interpolated onto a much denser mesh."], "caution": "Some of these results are doubtful; see the notes after them.", "values": {"electron_phonon_coupling_lambda": null, "superconducting_temperature_K": null}, "structure": {"cell": {"a": 8.085}, "sites": [["La", "2a", 0, 0, 0], ["Ru", "8c", 0.25, 0.25, 0.25], ["P", "24g", 0, 0.1439, 0.3583]], "relaxed_in": "r²SCAN", "starting_structure": "a calculated one from the Materials Project"}, "measured": ["The measured electron–phonon coupling is 0.65, by McMillan's formula from the critical temperature (Saha et al., arXiv:cond-mat/0504602, 2005).", "The measured superconducting critical temperature is 7.2 K (quoted by Guo et al., arXiv:1604.07958, 2016).", "The measured Sommerfeld coefficient is 29 mJ/K² per mole of formula units, from 2.8 to 6 K, by thermal-relaxation calorimetry, on a polycrystal (Matsuhira et al., Journal of the Physical Society of Japan, 2009).", "Another published value of the Sommerfeld coefficient is 44.4 mJ/K² per mole of formula units, from the heat capacity (Saha et al., arXiv:cond-mat/0504602, 2005).", "The coupling isn't measured directly. It is fitted to a tunnelling spectrum, or worked out from the critical temperature with an assumed Coulomb repulsion.", "A measured coefficient includes the enhancement of the electrons' mass by phonons and by spin fluctuations."], "ground_state": {"method": "r²SCAN", "program": "dft", "energy_above_hull_meV_per_atom": 0, "magnetic_order": "none"}, "notes_on_the_results": {"notes": ["No value is given. Its Fermi surface has features that are too fine for the mesh. There were 2 runs, in which the phonons' mesh, the k-points and the Fermi surface's mesh stood for supercells of the following widths. At 14, 28 and 84 Å, the Fermi surface wasn't well resolved, and λ was 0.70. At 14, 28 and 112 Å, the same happened. No larger mesh was tried, by our limits on a calculation's memory and time.", "The run's numbers follow all the same. They may be far off.", "Coupling: λ = 0.70, with 0.40 states per eV per atom at r²SCAN's Fermi level. The density of states is averaged over much less than 0.1 eV, and a mean over that range differs from it. The phonons that couple have a logarithmic mean of 29.1 meV and a root mean square of 33.4 meV, so λ⟨ω²⟩ = 785 meV². That product goes inversely as the mass of the atoms that move, so it weighs light atoms most, and compares the strength of scattering only between crystals of like masses. The highest phonon is 58.8 meV.", "Phonons under 28.3 meV give half of λ. By wavevector, the 31% of the zone that couples most strongly gives half. The three lowest of the 51 branches give 4%. By the atoms that move, La gives 0.03, Ru gives 0.25 and P gives 0.43.", "Transition: the isotropic Eliashberg equations give 8.5 K with an assumed repulsion of μ* = 0.13 at the phonons' root mean square energy, 11.5 K with 0.10 and 6.0 K with 0.16. McMillan's formula gives 9.1 K, and Allen and Dynes's 9.4 K.", "The anisotropic equations, which let the gap vary over the Fermi surface as it can in a clean crystal, and follow the density of states away from the Fermi level, give 9.5 K. At a quarter of that temperature, the middle 90% of the states at the Fermi level have gaps of 1.47 to 1.52 meV, a spread of 3% of their mean.", "The coupling makes the electrons 1 + λ = 1.70 times as heavy, and with that their heat capacity over the temperature is γ = 27.28 mJ/(mol K²) per formula unit. The bands alone give a plasma energy of E = 1.6 eV and a Fermi speed of v = 0.19 × 10⁶ m/s, in the mean over directions. Without defects, the London penetration depth is then ħc√(1 + λ)/E = 165 nm. Mitrović's fit gives a superconducting gap of Δ = 1.32 meV for the isotropic transition, and so a coherence length of ħv/(πΔ(1 + λ)) = 17.8 nm.", "With an eighth of the points on the mesh for the Fermi surface, λ comes out within 1%, and the transition within 0.1 K. The density of states on the mesh for the Fermi surface is 11% above the converged one, so λ is probably about as much too high. The figure that is given for the states at the Fermi level is the converged one, and not the mesh's. These numbers are from the run at 14, 28 and 112 Å.", "The Fermi level lies on a narrow peak, where the density of states is 118% above its mean over about 0.2 eV either way. The smeared phonons don't feel that peak, and scattering would wash it out, so λ may be too high."], "on_the_method": {"known_error": "In our tests on 39 superconductors it gave 0.3 to 5.5 times the measured transition temperature, and typically 1.3 times, on 20 its λ was typically 1.5 times the value inferred from experiment, and a few metals that hardly superconduct, or don't, got transitions of up to 12 K. Those runs had passed the checks that this one failed."}}, "run_times": {"this_property": ["r²SCAN single point, 2 runs (17 atoms): 4 s (32 k-points) and 11 s (7×7×7 k-mesh) on 4 vCPUs (Intel Xeon).", "r²SCAN relaxation (17 atoms, 6×6×6 k-mesh, 2 steps): 7 s on 16 vCPUs (Intel Xeon).", "r²SCAN DFPT electron–phonon coupling with its ground state, Boltzmann resistivity and Eliashberg equations, 2 runs (17 atoms, 4×4×4 k-mesh, 2×2×2 q-mesh): 18 min (16×16×16 fine k- and q-mesh) and 20 min (12×12×12 fine k- and q-mesh) on 60 vCPUs (Intel Xeon).", "Together these used 38 vCPU-hours."]}}